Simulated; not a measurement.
{"formula": "Zn2MoO4(SeO3)", "space_group": "P2_1", "property": "the band gap in LAK, TASK, mTASK or HLE17, semilocal stand-ins for a hybrid", "method": {"name": "a meta-GGA made for gaps, starting from the crystal as relaxed in r²SCAN", "program": "VASP 6.6.1", "settings": {"functional": "LAK"}, "run_in": "LAK", "in_general": "Each meta-GGA is self-consistent on the ground state's structure and magnetic order, without spin–orbit coupling. Against measured gaps, our mean signed errors for s–p semiconductors and for insulators over 4.5 eV were: TASK +0.1 and −0.5 eV, mTASK +0.4 and +0.5, LAK −0.2 and −2.4, HLE17 −0.3 and −1.7, and r²SCAN −0.6 and −2.5. All were low for oxides with empty d shells, and TASK averaged −0.7 in oxides and fluorides. VASP gives the levels, and our own scripts find the band edges. Any check in GPAW calls Libxc through a wrapper of our own for LAK and HLE17, and makes some of its PAW files afresh."}, "structure": {"cell": {"a": 5.146, "b": 8.321, "c": 7.228, "beta": 98.66}, "sites": [["Zn", "2a", 0.0345, 0, 0.2726], ["Zn", "2a", 0.4394, 0.1767, 0.9853], ["Mo", "2a", 0.4272, 0.665, 0.4836], ["Se", "2a", 0.0391, 0.8783, 0.8854], ["O", "2a", 0.1664, 0.3426, 0.9512], ["O", "2a", 0.2043, 0.6993, 0.8799], ["O", "2a", 0.2206, 0.514, 0.5517], ["O", "2a", 0.2522, 0.846, 0.4498], ["O", "2a", 0.2594, 0.9773, 0.0489], ["O", "2a", 0.2946, 0.1869, 0.338], ["O", "2a", 0.478, 0.109, 0.7327]], "relaxed_in": "r²SCAN", "starting_structure": "a measured one from the Crystallography Open Database"}, "values": {"band_gap_in_LAK_in_eV": 4.24, "excess_of_the_least_direct_gap_over_the_band_gap_in_LAK_in_eV": 0}, "notes_on_the_results": {"notes": ["Band gap in LAK, by VASP, on the structure that r²SCAN gave: 4.24 eV, direct, at Γ.", "Band gap in r²SCAN itself, by our DFT code in the ground state: 4.16 eV, direct, at Γ."]}, "run_times": {"this_calculation": ["VASP, LAK ground state and band-edge search (22 atoms, 36 k-points): 15 min on 16 vCPUs (AMD EPYC)."]}}